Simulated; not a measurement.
{"material": "amorphous SiO₂/largely crystalline HfO₂ with an oxide layer of Ra, at 3.6×10¹⁴ cations/cm²", "family": "thinner and thicker dipole layers between amorphous silica and largely crystalline hafnia", "design": {"dopant": "Ra", "codopant": null, "share": 50, "cations": 4}, "added_cations_1e14_per_cm2": {"Ra": 3.63}, "method": "Learned potentials made this structure. NEP89 quenched the two films, and PET-MAD relaxed them, and then, with every mass set to 25 u, melted the middle of the stack at 5000 K, held it at 3200 K for 4.5 ps, cooled it to 1400 K in 9 ps and then to 100 K, and relaxed it. r²SCAN at 500 eV (PAW, Γ point, dipole correction) then relaxed it for up to 12 steps, towards 0.12 eV/Å. Atoms tagged 0 stayed where the potentials put them, and those tagged 2 moved as one body. The undoped stacks' and crystalline oxides' values were calculated beforehand in the DFT code, with the same PAW files. A threshold shift is the vacuum step of a blank, which is the same stack with a layer of HfO₂, less this stack's. The blank's layer has as many cations as this one. What HSE06 adds to the blank is taken from a blank with eight. No cell was tested for whether bonds still join the silica to the hafnia.", "check_against_measurements": "At this dose the method failed its check. With La, Al and Y, mean shifts from the blank were 0.165 V off, where predicting no shift gives 0.166, though the three came out in the measured order. From the stack with no layer, which wasn't the check's zero, they were 0.05 V off. The measured values were interpolated or scaled from other doses, and the other elements and quantities are unchecked at this one. No measured shift was compared for Ra.", "limits": "There is no silicon channel, gate metal or fixed charge, and the layer was put at the interface by hand. The potentials have no explicit long-range electrostatics. PET-MAD's energies favour large dipoles more than r²SCAN's do, so it probably exaggerates differences between layers. The slab's free faces can set its gap. The melt's height is fixed by an assumed volume for each oxide, which the added thickness mostly repeats.", "note": "This is one small glass. Its step scatters from glass to glass by 0.6 to 1.2 V, depending on the layer, so only the mean of many is a prediction. A state's shares are as the DFT code divides it among the atoms, and another division would give other shares.", "zero_of_the_shifts": "The blank only adds HfO₂ to HfO₂, which should shift nothing, yet its vacuum step lies 0.21 ± 0.05 V from that of the stack with no layer, for an unknown cause. So the zero of these shifts is unsure by about that much, and those from the blank were mostly more negative than the measured ones.", "threshold_shift_of_all_cells_V": {"mean": -0.875, "standard_error": 0.082, "cells": 128, "mean_from_the_stack_with_no_layer": -0.662}, "r2SCAN": {"vacuum_step_hafnia_less_silica_eV": 0.181, "slab_gap_eV": 3.812, "highest_filled_state_shares": {"Si": 0.0, "O": 0.95, "Hf": 0.05, "Ra": 0.0}, "lowest_empty_state_shares": {"Si": 0.18, "O": 0.65, "Hf": 0.04, "Ra": 0.14}, "threshold_shift_V": -1.363, "largest_force_left_eV_per_angstrom": 0.103, "dopants": {"Ra": {"effective_coordination_number": 5.95, "oxygen_bond_angstrom": 2.792, "share_of_its_oxygens_on_Si": 0.65, "share_of_its_oxygens_on_Hf": 0.43}}, "Si_O_Si_bridges": 45, "oxygens_on_one_Si": 6, "O_O_bonds": 0}, "structure_from_the_learned_potentials": {"cell_angstrom": [10.5, 10.5, 28.0], "elements": "Si Si O O O Si O Si Si O O Si O O Si O O O O O O Si O O Si Si Si Si O O O Si O O O O Si O Si O O O O O Si O O O Si O O Si O Si O O Si O O O Si O Si O O O O O Si O Si O O O O Hf O Hf O Hf O O Hf O Hf Hf O O Hf O O O Hf O Hf O Hf O O O Hf O Hf O Hf Hf O Hf O O O O O O O O O O O O Hf O O O O Hf Hf O O Hf O O O Hf Hf Hf O Hf O O Hf O O O Ra Ra O O O Ra O Ra", "tags": "01101100010001111011011010111101100111011111110010010011101000001100010021211111222212222112121221111122111221211121212122121212122221222111221111111111", "positions_angstrom": [[5.265, 9.789, 6.094], [7.586, 5.756, 9.203], [0.658, 5.198, 11.044], [4.364, 3.748, 6.499], [8.643, 5.176, 10.297], [1.568, 5.629, 12.332], [2.082, 4.79, 7.149], [4.171, 7.804, 8.107], [0.012, 1.104, 6.821], [4.502, 10.381, 11.396], [4.382, 6.175, 7.827], [0.307, 8.926, 5.829], [2.952, 1.602, 7.304], [8.774, 1.877, 12.729], [8.14, 9.353, 10.534], [5.398, 3.886, 15.549], [9.224, 2.633, 15.282], [5.263, 8.869, 7.472], [9.815, 2.849, 10.628], [8.752, 0.343, 10.713], [6.665, 4.502, 8.62], [5.151, 9.072, 10.663], [1.816, 2.937, 9.047], [0.81, 10.486, 5.933], [8.583, 1.909, 11.082], [8.231, 9.89, 6.066], [1.708, 8.56, 13.164], [6.813, 7.251, 11.824], [2.958, 4.736, 12.117], [2.04, 10.03, 12.283], [0.596, 0.721, 8.319], [5.999, 3.336, 14.216], [6.722, 1.824, 14.368], [3.448, 6.298, 5.458], [4.139, 8.991, 5.168], [7.99, 8.431, 11.876], [2.99, 0.47, 11.36], [7.188, 2.508, 10.463], [2.056, 1.378, 8.637], [5.39, 8.086, 11.933], [9.158, 8.457, 9.632], [0.175, 8.661, 13.62], [6.726, 6.693, 10.245], [4.861, 3.275, 13.105], [10.052, 4.407, 10.2], [3.025, 2.027, 11.872], [1.498, 8.148, 5.038], [10.365, 4.466, 8.626], [8.201, 2.557, 14.077], [6.758, 9.815, 5.408], [2.825, 8.132, 7.249], [6.046, 3.28, 9.552], [8.307, 6.558, 7.919], [2.994, 7.885, 5.641], [4.159, 8.27, 9.656], [2.653, 0.466, 9.794], [3.874, 3.446, 11.835], [8.932, 0.849, 6.458], [0.842, 5.375, 13.699], [9.318, 9.075, 5.14], [3.603, 5.219, 6.719], [0.397, 2.699, 6.71], [4.455, 2.186, 7.106], [5.073, 0.924, 6.268], [4.841, 3.71, 10.567], [2.065, 7.223, 12.246], [5.297, 2.321, 8.504], [10.45, 8.149, 7.248], [1.056, 3.74, 7.819], [6.582, 9.534, 10.032], [9.045, 8.014, 8.077], [8.076, 9.159, 7.499], [2.15, 5.67, 22.902], [5.705, 7.041, 18.918], [9.146, 5.669, 22.899], [9.17, 8.533, 17.807], [7.594, 7.331, 17.217], [3.916, 5.997, 18.828], [2.698, 8.704, 14.446], [7.345, 0.746, 18.805], [9.139, 2.86, 22.958], [2.144, 0.419, 22.908], [0.397, 1.711, 22.536], [0.401, 0.457, 20.952], [9.129, 3.242, 17.478], [9.152, 9.548, 21.439], [9.15, 0.42, 22.91], [0.396, 3.184, 21.15], [3.898, 6.959, 22.534], [5.582, 1.848, 19.037], [9.177, 7.069, 19.184], [5.647, 8.109, 22.961], [7.451, 5.907, 18.798], [5.643, 0.419, 22.895], [2.152, 8.497, 17.641], [7.405, 0.452, 20.952], [2.148, 4.297, 21.431], [9.17, 4.518, 19.235], [2.085, 4.559, 19.321], [2.161, 1.838, 19.149], [5.621, 3.344, 17.569], [5.632, 9.825, 19.194], [9.143, 4.294, 21.432], [7.384, 5.706, 20.952], [0.379, 5.898, 18.812], [3.902, 0.701, 18.798], [7.453, 3.983, 13.77], [5.641, 4.299, 21.435], [2.15, 2.861, 22.959], [0.347, 7.367, 17.227], [2.148, 8.111, 22.96], [0.363, 9.848, 17.237], [2.104, 9.776, 19.237], [3.826, 2.109, 17.19], [7.402, 8.43, 21.149], [7.3, 2.127, 17.266], [5.643, 5.667, 22.913], [9.22, 9.831, 19.332], [3.886, 0.45, 20.947], [0.404, 4.53, 17.291], [5.648, 9.541, 21.431], [5.64, 2.859, 22.959], [2.127, 7.074, 19.059], [3.899, 8.426, 21.141], [7.529, 9.843, 17.355], [3.893, 1.71, 22.528], [2.153, 3.303, 17.738], [3.895, 3.174, 21.134], [5.667, 4.559, 19.226], [7.397, 6.959, 22.536], [0.401, 8.43, 21.139], [0.402, 5.707, 20.947], [7.39, 3.179, 21.14], [0.427, 0.711, 18.827], [0.4, 6.963, 22.53], [2.149, 9.547, 21.433], [3.902, 5.703, 20.95], [5.781, 8.525, 17.475], [9.177, 1.818, 18.928], [3.763, 4.634, 17.383], [7.393, 1.713, 22.53], [9.153, 8.109, 22.962], [0.566, 2.028, 17.176], [7.51, 4.595, 17.268], [4.464, 6.507, 14.595], [4.623, 0.099, 14.768], [3.779, 9.885, 17.239], [6.906, 6.354, 13.094], [3.845, 7.373, 17.227], [9.175, 6.515, 14.515], [5.702, 8.544, 15.502], [0.376, 0.532, 14.867]]}, "structure_after_r2SCAN": {"cell_angstrom": [10.5, 10.5, 28.0], "elements": "Si Si O O O Si O Si Si O O Si O O Si O O O O O O Si O O Si Si Si Si O O O Si O O O O Si O Si O O O O O Si O O O Si O O Si O Si O O Si O O O Si O Si O O O O O Si O Si O O O O Hf O Hf O Hf O O Hf O Hf Hf O O Hf O O O Hf O Hf O Hf O O O Hf O Hf O Hf Hf O Hf O O O O O O O O O O O O Hf O O O O Hf Hf O O Hf O O O Hf Hf Hf O Hf O O Hf O O O Ra Ra O O O Ra O Ra", "tags": "01101100010001111011011010111101100111011111110010010011101000001100010021211111222212222112121221111122111221211121212122121212122221222111221111111111", "positions_angstrom": [[5.265, 9.789, 6.094], [7.582, 5.757, 9.192], [0.687, 5.218, 11.033], [4.364, 3.748, 6.499], [8.652, 5.21, 10.284], [1.573, 5.592, 12.38], [2.082, 4.79, 7.149], [4.171, 7.804, 8.107], [0.012, 1.104, 6.821], [4.631, 10.481, 11.239], [4.382, 6.175, 7.827], [0.307, 8.926, 5.829], [2.952, 1.602, 7.304], [8.842, 1.644, 12.642], [8.162, 9.3, 10.515], [5.999, 4.352, 15.286], [9.534, 2.72, 15.023], [5.263, 8.869, 7.472], [9.811, 2.863, 10.618], [8.764, 0.304, 10.557], [6.665, 4.502, 8.62], [5.189, 9.091, 10.6], [1.823, 2.937, 9.035], [0.81, 10.486, 5.933], [8.614, 1.848, 11.026], [8.231, 9.89, 6.066], [1.773, 8.56, 13.303], [6.751, 7.214, 11.767], [2.982, 4.72, 12.131], [2.304, 9.989, 12.362], [0.596, 0.721, 8.319], [6.333, 3.582, 13.968], [6.892, 2.034, 14.341], [3.448, 6.298, 5.458], [4.139, 8.991, 5.168], [7.963, 8.368, 11.846], [3.093, 0.482, 11.361], [7.208, 2.47, 10.426], [2.056, 1.378, 8.637], [5.379, 8.13, 11.886], [9.192, 8.407, 9.628], [0.245, 8.802, 13.63], [6.682, 6.702, 10.171], [5.01, 3.381, 13.08], [10.06, 4.43, 10.212], [3.148, 2.028, 11.916], [1.498, 8.148, 5.038], [10.365, 4.466, 8.626], [8.423, 2.548, 13.922], [6.758, 9.815, 5.408], [2.825, 8.132, 7.249], [6.067, 3.273, 9.551], [8.307, 6.558, 7.919], [2.994, 7.885, 5.641], [4.136, 8.302, 9.636], [2.606, 0.493, 9.834], [3.957, 3.48, 11.859], [8.932, 0.849, 6.458], [0.818, 5.23, 13.695], [9.318, 9.075, 5.14], [3.603, 5.219, 6.719], [0.397, 2.699, 6.71], [4.455, 2.186, 7.106], [5.073, 0.924, 6.268], [4.865, 3.731, 10.546], [2.1, 7.186, 12.42], [5.297, 2.321, 8.504], [10.45, 8.149, 7.248], [1.056, 3.74, 7.819], [6.625, 9.474, 9.951], [9.045, 8.014, 8.077], [8.076, 9.159, 7.499], [2.647, 5.842, 22.554], [6.201, 7.204, 18.545], [9.643, 5.842, 22.55], [9.672, 8.735, 17.459], [8.097, 7.542, 16.887], [4.377, 6.201, 18.488], [2.731, 8.727, 14.618], [7.825, 0.927, 18.477], [9.636, 3.033, 22.61], [2.642, 0.592, 22.56], [0.894, 1.884, 22.188], [0.898, 0.63, 20.604], [9.649, 3.433, 17.184], [9.649, 9.721, 21.09], [9.648, 0.593, 22.561], [0.893, 3.356, 20.801], [4.395, 7.132, 22.186], [6.044, 2.016, 18.711], [9.665, 7.265, 18.849], [6.144, 8.282, 22.613], [7.963, 6.1, 18.442], [6.14, 0.592, 22.546], [2.608, 8.69, 17.201], [7.903, 0.625, 20.604], [2.646, 4.47, 21.082], [9.66, 4.693, 18.922], [2.596, 4.749, 18.994], [2.666, 2.017, 18.803], [6.084, 3.513, 17.242], [6.115, 9.995, 18.864], [9.64, 4.467, 21.084], [7.881, 5.878, 20.604], [0.873, 6.106, 18.471], [4.394, 0.855, 18.44], [7.815, 3.955, 13.318], [6.138, 4.472, 21.086], [2.647, 3.034, 22.61], [0.814, 7.541, 16.903], [2.645, 8.284, 22.612], [0.831, 10.054, 16.892], [2.609, 9.952, 18.853], [4.34, 2.329, 16.835], [7.899, 8.602, 20.801], [7.786, 2.389, 17.032], [6.14, 5.84, 22.564], [9.71, 10.005, 18.991], [4.383, 0.623, 20.598], [0.91, 4.718, 16.986], [6.146, 9.714, 21.083], [6.137, 3.032, 22.61], [2.594, 7.272, 18.685], [4.396, 8.599, 20.793], [7.994, 10.054, 17.01], [4.39, 1.883, 22.18], [2.636, 3.493, 17.42], [4.392, 3.346, 20.785], [6.177, 4.727, 18.854], [7.894, 7.132, 22.188], [0.898, 8.602, 20.791], [0.899, 5.88, 20.599], [7.887, 3.352, 20.791], [0.925, 0.884, 18.476], [0.898, 7.136, 22.182], [2.646, 9.72, 21.084], [4.399, 5.876, 20.602], [6.259, 8.686, 17.103], [9.681, 1.982, 18.603], [4.191, 4.861, 17.021], [7.89, 1.886, 22.182], [9.65, 8.282, 22.613], [1.05, 2.228, 16.846], [8.145, 4.864, 16.868], [4.47, 6.488, 14.504], [4.967, 0.044, 14.332], [4.317, 10.08, 16.862], [6.75, 6.19, 12.931], [4.317, 7.57, 16.932], [9.062, 6.494, 14.443], [6.135, 8.553, 15.15], [0.819, 0.852, 14.554]]}, "run_times": ["melt and quench of 2 cells with the learned potential PET-MAD, 64 runs (152 atoms): 1,861 to 4,522 s each on 4 vCPUs (AMD EPYC, Intel Xeon).", "r²SCAN relaxation, 128 runs (152 atoms): 225 to 1,373 s each on 16 vCPUs (AMD EPYC, Intel Xeon).", "HSE06 single point, 4 runs (152 atoms): 377 to 443 s each on 16 vCPUs (AMD EPYC)."]}